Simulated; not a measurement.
{"formula": "La2MgNi3Sb4", "space_group": "P-4m2", "property": "electric field gradients and quadrupole couplings", "method": {"name": "r²SCAN", "program": "our DFT code", "known_error": "In our tests on 74 crystals, 83 quadrupole couplings of various elements lay typically 10% from the measured ones, and within 25% four times in five, though small ones can be far off."}, "notes": ["The gradients are for atoms at rest. Vzz is the tensor's principal value of largest size. A coupling is the size of eQVzz/h, for the isotope's tabulated quadrupole moment Q (Stone, IAEA, INDC(NDS)-0833, 2021). A site's number counts its element's sites in the structure's order.", "Spin–orbit coupling is left out, which can move the gradients at and beside Sb. In our tests it moved some heavy elements' by next to nothing, and Bi's in Bi₂Se₃ by over half."], "caution": "Some of these results are doubtful; see the notes after them.", "structure": {"cell": {"a": 4.528, "c": 10.542}, "sites": [["La", "2g", 0, 0.5, 0.2597], ["Mg", "1a", 0, 0, 0], ["Ni", "1b", 0.5, 0.5, 0], ["Ni", "2g", 0, 0.5, 0.6125], ["Sb", "1c", 0.5, 0.5, 0.5], ["Sb", "1d", 0, 0, 0.5], ["Sb", "2g", 0, 0.5, 0.8536]], "relaxed_in": "r²SCAN", "starting_structure": "a calculated one from the Alexandria database"}, "values": {"sites": {"La": {"Vzz_1e21_V_per_m2": 2.69, "asymmetry": 0.37, "isotope": "139La", "quadrupole_coupling_size_MHz": 13.4, "highest_NQR_line_MHz": 2.83}, "Mg": {"Vzz_1e21_V_per_m2": -0.36, "asymmetry": 0.0, "isotope": "25Mg", "quadrupole_coupling_size_MHz": 1.71, "highest_NQR_line_MHz": 0.513}, "Ni1": {"Vzz_1e21_V_per_m2": 0.12, "asymmetry": 0.0, "isotope": "61Ni", "quadrupole_coupling_size_MHz": 0.465, "highest_NQR_line_MHz": 0.233}, "Ni2": {"Vzz_1e21_V_per_m2": -0.73, "asymmetry": 0.86, "isotope": "61Ni", "quadrupole_coupling_size_MHz": 2.87, "highest_NQR_line_MHz": 1.6}, "Sb1": {"Vzz_1e21_V_per_m2": -18.9, "asymmetry": 0.0, "Vzz_axis": "along c", "isotope": "121Sb", "quadrupole_coupling_size_MHz": 248, "highest_NQR_line_MHz": 74.3}, "Sb2": {"Vzz_1e21_V_per_m2": -21.5, "asymmetry": 0.0, "Vzz_axis": "along c", "isotope": "121Sb", "quadrupole_coupling_size_MHz": 283, "highest_NQR_line_MHz": 84.8}, "Sb3": {"Vzz_1e21_V_per_m2": -4.6, "asymmetry": 0.23, "Vzz_axis": "at right angles to c", "isotope": "121Sb", "quadrupole_coupling_size_MHz": 60.4, "highest_NQR_line_MHz": 17.9}}}, "ground_state": {"method": "r²SCAN", "program": "our DFT code", "energy_above_hull_meV_per_atom": 90, "magnetic_order": "none"}, "notes_on_the_results": {"notes": ["By Löwdin's projections, Sb1's p orbital along the axis of Vzz holds 1.32 electrons, and the two across it 1.11 each on average; Sb2's p orbital along the axis of Vzz holds 1.33 electrons, and the two across it 1.10 each on average; Sb3's p orbital along the axis of Vzz holds 1.42 electrons, and the two across it 1.36 each on average. These counts move charge from anions to cations, so they compare only between sites with like neighbours, and to about 0.03 electron. In our tests such counts followed large changes of a gradient, but not always those of about 10%.", "The gradient at Ni1 and Ni2 is less sure than the known error says. In our repeats of gradients over 0.3 × 10²¹ V/m² that passed our other checks, our DFT code's and VASP's sizes differed by over a quarter at 17 of 48 sites of Ni and 12 of 44 of Ir, against 4% of all others.", "At La, Mg, Ni1 and Ni2, a coarser mesh of k-points may change the gradient by up to a quarter, or by 0.04 × 10²¹ V/m² where it is small.", "Where the asymmetry is near 1, Vzz's sign and axis say little."]}, "run_times": {"this_property": ["Our DFT code, r²SCAN single point with electric field gradients (10 atoms, 1,960 k-points): 63 s on 16 vCPUs (Intel Xeon).", "Our DFT code, r²SCAN single point with electric field gradients (10 atoms, 864 k-points): 2.1 min on 4 vCPUs (Intel Xeon).", "Our DFT code, r²SCAN single point (10 atoms, 384 k-points): 80 s on 4 vCPUs (Intel Xeon).", "Together these used 31 vCPU-minutes."]}}